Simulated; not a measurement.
{"formula": "Zr3Pd12Al", "space_group": "P4/mmm", "property": "electric field gradients and quadrupole couplings", "method": {"name": "r²SCAN", "program": "our DFT code", "known_error": "In our tests on 74 crystals, 83 quadrupole couplings of various elements lay typically 10% from the measured ones, and within 25% four times in five, though small ones can be far off."}, "notes": ["The gradients are for atoms at rest. Vzz is the tensor's principal value of largest size. A coupling is the size of eQVzz/h, for the isotope's tabulated quadrupole moment Q (Stone, IAEA, INDC(NDS)-0833, 2021). A site's number counts its element's sites in the structure's order."], "caution": "Some of these results are doubtful; see the notes after them.", "structure": {"cell": {"a": 3.978, "c": 15.786}, "sites": [["Zr", "1a", 0, 0, 0], ["Zr", "2g", 0, 0, 0.2576], ["Pd", "1c", 0.5, 0.5, 0], ["Pd", "1d", 0.5, 0.5, 0.5], ["Pd", "2h", 0.5, 0.5, 0.2529], ["Pd", "4i", 0, 0.5, 0.1264], ["Pd", "4i", 0, 0.5, 0.3802], ["Al", "1b", 0, 0, 0.5]], "relaxed_in": "r²SCAN", "starting_structure": "a calculated one from the Alexandria database"}, "values": {"sites": {"Zr1": {"Vzz_1e21_V_per_m2": 0.22, "asymmetry": 0.0, "isotope": "91Zr", "quadrupole_coupling_size_MHz": 0.916, "highest_NQR_line_MHz": 0.275}, "Zr2": {"Vzz_1e21_V_per_m2": 0.36, "asymmetry": 0.0, "isotope": "91Zr", "quadrupole_coupling_size_MHz": 1.54, "highest_NQR_line_MHz": 0.463}, "Pd1": {"Vzz_1e21_V_per_m2": -9.22, "asymmetry": 0.0, "isotope": "105Pd", "quadrupole_coupling_size_MHz": 147, "highest_NQR_line_MHz": 44.1}, "Pd2": {"Vzz_1e21_V_per_m2": -7.42, "asymmetry": 0.0, "isotope": "105Pd", "quadrupole_coupling_size_MHz": 118, "highest_NQR_line_MHz": 35.5}, "Pd3": {"Vzz_1e21_V_per_m2": -10.1, "asymmetry": 0.0, "isotope": "105Pd", "quadrupole_coupling_size_MHz": 161, "highest_NQR_line_MHz": 48.2}, "Pd4": {"Vzz_1e21_V_per_m2": -8.84, "asymmetry": 0.01, "isotope": "105Pd", "quadrupole_coupling_size_MHz": 141, "highest_NQR_line_MHz": 42.3}, "Pd5": {"Vzz_1e21_V_per_m2": -9.47, "asymmetry": 0.08, "isotope": "105Pd", "quadrupole_coupling_size_MHz": 151, "highest_NQR_line_MHz": 45.3}, "Al": {"Vzz_1e21_V_per_m2": -0.11, "asymmetry": 0.0, "Vzz_axis": "along c", "isotope": "27Al", "quadrupole_coupling_size_MHz": 0.385, "highest_NQR_line_MHz": 0.116}}}, "ground_state": {"method": "r²SCAN", "program": "our DFT code", "energy_above_hull_meV_per_atom": 0, "magnetic_order": "none"}, "notes_on_the_results": {"notes": ["At Al, a coarser mesh of k-points changes the gradient by 8%.", "By Löwdin's projections, Al's p orbital along the axis of Vzz holds 0.70 electrons, and the two across it 0.66 each on average. These counts move charge from anions to cations, so they compare only between sites with like neighbours, and to about 0.03 electron. In our tests an imbalance of under 0.2 electron followed the gradient poorly.", "The gradient at Pd1, Pd2, Pd3, Pd4 and Pd5 is what is left of large parts that cancel. In our repeats of gradients over 0.3 × 10²¹ V/m² that passed our other checks, our DFT code's and VASP's sizes differed by over a quarter at 3 of 36 sites of Pd and 12 of 55 of Pt.", "At Zr1, Zr2, Pd1, Pd2, Pd3, Pd4 and Pd5, a coarser mesh of k-points may change the gradient by up to a quarter, or by 0.04 × 10²¹ V/m² where it is small."]}, "run_times": {"this_property": ["Our DFT code, r²SCAN single point with electric field gradients (16 atoms, 768 k-points): 23 s on 16 vCPUs (Intel Xeon).", "Our DFT code, r²SCAN single point with electric field gradients (16 atoms, 392 k-points): 38 s on 4 vCPUs (AMD EPYC).", "Our DFT code, r²SCAN single point (16 atoms, 864 k-points): 19 s on 16 vCPUs (AMD EPYC).", "Together these used 14 vCPU-minutes."]}}